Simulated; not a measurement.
{"material": "amorphous Sb₄₃Ge₁₁Se₂₅Te₂₁", "nominal_atomic_percent": {"Ge": 11.0, "Sb": 43.0, "Se": 25.0, "Te": 21.0}, "how_its_cells_were_made": "A learned potential (a NEP) cooled 6 melts of about 100 atoms (starting temperature 1200 K) at 0.7 to 6.3 K/ps, under 0.3 GPa, and another, PET-MAD, annealed them. VASP, in r²SCAN+rVV10 without spin, then relaxed each glass's atoms and volume at 0 K. The melts were cooled under a load, which was chosen to bring six trial glasses near their measured densities. So fast a quench leaves more disorder than a real glass has, and the composition may really crystallise or unmix.", "cell": "Number 4 of 6. One cell's values scatter about the glass's.", "atoms_in_the_cell": {"Ge": 11, "Sb": 44, "Se": 25, "Te": 21}, "structure": {"method": "A learned potential's quench, last relaxed in r²SCAN+rVV10 by our DFT code.", "cubic_cell_side_angstrom": 14.629, "positions_angstrom": {"Ge": [[11.85, 14.59, 6.88], [0.59, 3.92, 4.13], [7.57, 3.95, 2.36], [7.89, 1.84, 13.89], [3.71, 12.42, 5.41], [5.9, 3.19, 13.29], [12.97, 5.75, 5.29], [7.57, 0.37, 1.19], [12.6, 7.78, 12.26], [10.8, 14.15, 13.25], [13.55, 0.17, 10.35]], "Sb": [[3.05, 3.66, 7.64], [4.05, 7.02, 13.45], [12.84, 12.95, 1.47], [10.18, 12.51, 2.43], [9.93, 2.99, 8.04], [12.62, 4.32, 0.43], [4.4, 8.12, 7.2], [3.21, 12.03, 14.13], [9.89, 0.77, 2.54], [6.98, 14.06, 7.0], [8.3, 3.98, 10.24], [7.51, 12.8, 10.88], [13.4, 8.32, 1.38], [7.7, 10.18, 12.13], [8.01, 11.9, 5.33], [10.44, 10.84, 8.5], [7.58, 3.21, 6.33], [2.78, 8.48, 2.76], [13.63, 2.55, 7.18], [6.97, 6.98, 4.62], [1.5, 8.51, 11.86], [8.88, 8.15, 1.05], [4.61, 12.66, 1.95], [5.31, 9.87, 2.58], [3.79, 6.09, 9.21], [0.25, 12.63, 5.79], [2.67, 6.97, 5.25], [3.69, 6.02, 1.54], [5.91, 1.83, 2.69], [5.69, 12.17, 8.76], [8.95, 6.8, 10.22], [13.87, 11.63, 13.05], [11.27, 6.22, 8.61], [6.57, 6.36, 1.8], [1.97, 0.92, 13.05], [1.5, 0.58, 2.84], [5.29, 2.23, 8.93], [4.03, 14.36, 9.71], [12.54, 8.77, 8.11], [0.6, 4.27, 11.32], [8.95, 4.89, 4.46], [3.52, 10.35, 10.67], [10.99, 4.15, 12.54], [2.08, 9.49, 8.25]], "Se": [[2.36, 12.24, 7.41], [14.38, 6.29, 3.44], [12.68, 4.35, 10.55], [9.92, 12.25, 14.28], [1.23, 13.95, 0.36], [1.23, 7.05, 9.57], [10.33, 6.65, 12.7], [12.14, 0.63, 0.21], [8.85, 8.92, 3.44], [9.12, 3.55, 0.52], [5.24, 10.65, 5.31], [9.29, 1.06, 12.14], [14.38, 2.23, 12.78], [10.01, 9.76, 10.88], [2.09, 12.24, 3.69], [4.48, 2.73, 0.5], [14.29, 10.19, 10.88], [4.78, 14.5, 5.56], [6.89, 12.79, 0.64], [14.37, 5.17, 7.15], [1.16, 2.59, 9.24], [11.85, 13.2, 11.35], [12.05, 9.51, 14.04], [13.63, 14.5, 3.41], [8.13, 0.99, 4.54]], "Te": [[1.17, 10.11, 0.06], [14.62, 9.64, 5.52], [0.93, 3.13, 1.65], [9.9, 0.25, 8.67], [5.84, 8.71, 10.5], [12.39, 3.29, 4.55], [6.91, 5.54, 8.23], [12.7, 10.15, 3.5], [1.1, 13.4, 11.36], [10.89, 12.46, 5.5], [11.04, 7.55, 5.96], [11.1, 6.47, 1.86], [6.62, 5.78, 13.2], [5.1, 9.56, 14.19], [14.38, 6.12, 13.8], [5.4, 14.14, 12.21], [8.16, 9.77, 7.21], [1.21, 1.17, 5.96], [4.63, 4.95, 4.79], [4.16, 3.2, 11.35], [13.33, 12.85, 8.36]]}}, "density": {"method": "The volume that VASP's r²SCAN+rVV10 gave after the learned potential's quench.", "known_error": "It was about 4% under the measured density in 32 chalcogenide glasses and films.", "g_per_cm3": 5.73}, "thermal_conductivity": {"method": "Calculated by the harmonic theory of Allen and Feldman, in r²SCAN+rVV10 without spin, by our plane-wave PAW DFT code. That relaxed the cell's atoms again at its volume, to 0.003 eV/Å, and found its force constants by perturbation theory, at 300 eV and Γ. They were interpolated to 4×4×4 wavevectors, with the long-ranged forces of the Born charges. A mode's diffusivity sums its couplings to the others by the heat flux, and we gave that sum's delta function a Gaussian's standard deviation of 0.32 meV, which is four spacings of the lower half of the modes. The modes have Bose–Einstein statistics, and the structure is frozen at every temperature. Anharmonicity, the long free paths of sound waves, any electrons' heat and a film's interfaces are left out.", "known_error": "It usually reads low, and it failed its check on changes. For about 35 chalcogenide glasses and films at room temperature, it gave a median of about 0.75 of the measured value, and 0.6 to 1.15 for eight in ten. Most bulk selenides read about 0.7, as did Ge₂Sb₂Te₅, the best-measured film, while one laboratory's films and two Te-rich glasses mostly read high. It followed the changes among bulk Ge–Ga–Se glasses, but among like tellurides it did worse than assuming none. Other temperatures are unchecked, and many such glasses soften or crystallise below 600 K.", "at_300_k_w_per_m_k": 0.171, "along_x_y_and_z_at_300_k_w_per_m_k": [0.154, 0.173, 0.187], "by_temperature_w_per_m_k": {"100 K": 0.159, "150 K": 0.166, "200 K": 0.169, "250 K": 0.171, "300 K": 0.171, "400 K": 0.172, "500 K": 0.172, "600 K": 0.173}}, "dielectric_response": {"method": "Perturbation theory in r²SCAN+rVV10 by our DFT code, on one shifted k-point, with the ions' part from the harmonic modes at Γ. One soft mode can dominate that part in a cell.", "known_error": "These weren't checked against measurements, and defect levels in a quenched cell's gap can inflate them. In 99 chalcogenide cells the electronic constant was a median 6% above that of a method in VASP, and the static one 9%. In this cell, the program warned that the k-points may be too few for this response.", "electronic_dielectric_constant": 19.3, "static_dielectric_constant": 42.0, "mean_born_charges_e": {"Ge": 2.22, "Sb": 2.07, "Se": -2.83, "Te": -2.12}}, "notes_on_the_results": {"remarks": ["1 of the 6 melts showed Bragg peaks at first, and ended amorphous only when cooled again, faster."]}, "run_times": ["r²SCAN+rVV10 relaxation, perturbation theory with a field and Allen–Feldman sums in our DFT code (101 atoms): 1,170 s on 16 vCPUs (AMD EPYC)."]}